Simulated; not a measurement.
{"formula": "AgMg2AlTe4", "space_group": "I-42m", "property": "phonon spectrum", "method": {"name": "harmonic phonons by finite displacements in r²SCAN+rVV10", "program": "The DFT code for the forces and phonopy 4.13 for the interpolation, with our own scripts for the force constants and sums", "known_error": "In our tests of r²SCAN on insulators without moments, the highest optical frequency at Γ, without any longitudinal shift, was typically 1.3% from the measured one (91 crystals) and the entropy at 298 K 1.2% (62), with nine in ten within about 6 and 4%, but one soft polar mode was 30% too low."}, "notes": ["The force constants are from frozen waves at 4 distinct wavevectors, on a superlattice that is at least 12 Å across.", "The LO–TO splitting is from Born charges and ε∞ found by perturbation theory with r²SCAN.", "The optical frequencies at Γ are without the shift of the longitudinal modes.", "The sums over the modes are given whether or not the crystal survives to each temperature, and leave out anharmonicity and thermal expansion.", "An instability between the calculated wavevectors could be missed, as could a weak one to a uniform strain.", "The Debye temperature is that of a Debye spectrum with the same mean frequency, and can lie far from the usual one, which rests on the sound waves.", "The dispersion's lines are in the reciprocal axes of the conventional cell, and run from Γ up to the wave that doubles the primitive cell. A point with * is interpolated, which is least sure for the lowest branches, and can make a real mode imaginary. At ζ = 0 the longitudinal modes have their shift for that direction.", "Wavevectors q are in the reciprocal axes of the conventional cell.", "The values leave out spin–orbit coupling.", "The remaining notes are on the crystal's structure and ground state.", "r²SCAN+rVV10 puts Cu's and Ag's filled d levels too high, so such a compound's gap is typically 0.6 to 1.1 eV too narrow, and can close.", "With spin–orbit coupling a gap in r²SCAN+rVV10 is usually too narrow, so it needn't be nearer the real one than the gap without."], "values": {"has_imaginary_modes": false, "highest_frequency_cm-1": 326, "optical_frequencies_at_gamma_cm-1": [38, 38, 53, 72, 80, 80, 118, 118, 119, 119, 124, 142, 241, 246, 246, 253, 253, 257, 307, 307, 311], "highest_longitudinal_frequency_at_gamma_cm-1": 326, "frequencies_at_zone_boundary_cm-1": {"q = (1/2, 1/2, 0)": [31, 33, 34, 39, 42, 50, 62, 75, 102, 108, 113, 117, 121, 131, 139, 245, 248, 251, 252, 254, 267, 311, 317, 318], "q = (0, 0, 1)": [32, 32, 42, 46, 46, 52, 62, 62, 86, 96, 120, 120, 123, 129, 137, 239, 244, 244, 254, 254, 288, 317, 321, 321], "q = (1/2, 0, 1/2)": [33, 37, 44, 50, 53, 61, 75, 78, 91, 97, 108, 108, 125, 131, 140, 245, 246, 249, 250, 253, 267, 302, 312, 325]}, "dispersion_cm-1": {"(ζ, 0, 0)": {"ζ = 0": [0, 0, 0, 38, 38, 53, 72, 80, 80, 118, 118, 119, 122, 124, 142, 241, 246, 250, 253, 257, 263, 307, 311, 326], "ζ = 1/4*": [22, 26, 38, 42, 47, 56, 66, 77, 81, 110, 110, 118, 126, 130, 140, 241, 246, 251, 253, 254, 263, 306, 309, 325], "ζ = 1/2*": [32, 40, 42, 47, 59, 62, 69, 77, 87, 102, 105, 112, 123, 132, 140, 244, 247, 251, 251, 254, 263, 303, 312, 324], "ζ = 3/4*": [34, 37, 42, 49, 53, 54, 64, 67, 95, 97, 113, 114, 123, 128, 138, 240, 247, 248, 253, 255, 275, 311, 317, 323], "ζ = 1": [32, 32, 42, 46, 46, 52, 62, 62, 86, 96, 120, 120, 123, 129, 137, 239, 244, 244, 254, 254, 288, 317, 321, 321]}, "(ζ, ζ, 0)": {"ζ = 0": [0, 0, 0, 38, 38, 53, 72, 80, 80, 118, 118, 119, 122, 124, 142, 241, 246, 250, 253, 257, 263, 307, 311, 326], "ζ = 1/8*": [15, 19, 31, 39, 43, 55, 68, 79, 80, 111, 114, 121, 122, 130, 141, 241, 246, 251, 253, 256, 264, 309, 309, 324], "ζ = 1/4*": [27, 34, 38, 41, 58, 60, 65, 70, 79, 105, 113, 119, 126, 131, 139, 242, 246, 251, 252, 254, 265, 307, 313, 320], "ζ = 3/8*": [32, 36, 38, 38, 52, 53, 60, 76, 89, 109, 113, 115, 128, 129, 139, 245, 248, 250, 252, 254, 266, 311, 316, 316], "ζ = 1/2": [31, 33, 34, 39, 42, 50, 62, 75, 102, 108, 113, 117, 121, 131, 139, 245, 248, 251, 252, 254, 267, 311, 317, 318]}, "(0, 0, ζ)": {"ζ = 0": [0, 0, 0, 38, 38, 53, 72, 80, 80, 118, 118, 119, 119, 126, 142, 241, 246, 246, 253, 253, 289, 307, 307, 317], "ζ = 1/4*": [11, 11, 24, 39, 39, 53, 69, 78, 78, 118, 119, 119, 120, 125, 141, 241, 245, 245, 253, 253, 289, 309, 309, 317], "ζ = 1/2*": [22, 22, 40, 41, 41, 57, 62, 72, 72, 115, 120, 120, 123, 124, 139, 240, 245, 245, 253, 253, 289, 314, 314, 317], "ζ = 3/4*": [29, 29, 43, 43, 43, 55, 66, 66, 73, 105, 120, 120, 123, 127, 138, 240, 244, 244, 254, 254, 288, 317, 319, 319], "ζ = 1": [32, 32, 42, 46, 46, 52, 62, 62, 86, 96, 120, 120, 123, 129, 137, 239, 244, 244, 254, 254, 288, 317, 321, 321]}}, "density_of_states": {"bin_width_cm-1": 20, "percent_of_modes": [0, 10, 15, 10, 3, 13, 12, 1, 0, 0, 0, 0, 21, 4, 0, 9, 3]}, "mean_frequency_cm-1": 153, "mean_frequency_by_element_cm-1": {"Ag": 74, "Mg": 230, "Al": 282, "Te": 101}, "debye_temperature_of_the_mean_frequency_K": 293, "widest_gap_cm-1": 97, "branch_groups": [{"branches": 15, "range_cm-1": [0, 142], "kinetic_energy_percent": {"Te": 72, "Ag": 20}}, {"branches": 6, "range_cm-1": [239, 289], "kinetic_energy_percent": {"Mg": 83, "Te": 14}}, {"branches": 3, "range_cm-1": [302, 326], "kinetic_energy_percent": {"Al": 84}}], "zero_point_energy_meV_per_atom": 28.4, "vibrational_free_energy_meV_per_atom": {"50 K": 27, "100 K": 20, "200 K": -5, "298 K": -41, "600 K": -195, "1000 K": -458}, "vibrational_entropy_J_per_K_mol_atoms": {"50 K": 7.8, "100 K": 17.2, "200 K": 30.7, "298 K": 39.8, "600 K": 56.7, "1000 K": 69.3}, "isochoric_heat_capacity_J_per_K_mol_atoms": {"50 K": 10.4, "100 K": 16.7, "200 K": 21.9, "298 K": 23.5, "600 K": 24.6, "1000 K": 24.8}, "isochoric_specific_heat_at_298_K_J_per_g_K": 0.27, "mean_on_site_force_constant_N_per_m": {"Ag": 46, "Mg": 82, "Al": 137, "Te": 108}, "rms_displacement_along_one_axis_at_298_K_Å": {"Ag": 0.174, "Mg": 0.141, "Al": 0.121, "Te": 0.127}, "rms_displacement_along_one_axis_at_0_K_Å": {"Ag": 0.054, "Mg": 0.064, "Al": 0.055, "Te": 0.043}, "rms_displacement_by_axis_at_298_K_Å": {"Ag": {"c": 0.183, "perpendicular to c": 0.17}, "Mg": {"c": 0.141, "perpendicular to c": 0.141}, "Al": {"c": 0.119, "perpendicular to c": 0.122}, "Te": {"c": 0.129, "perpendicular to c": 0.126}}}, "structure": {"cell": {"a": 6.402, "c": 12.414}, "sites": [["Ag", "2a", 0, 0, 0], ["Mg", "4d", 0, 0.5, 0.25], ["Al", "2b", 0, 0, 0.5], ["Te", "8i", 0.2378, 0.2378, 0.3794]], "relaxed_in": "r²SCAN+rVV10", "starting_structure": "a calculated one from the Alexandria database"}, "ground_state": {"method": "r²SCAN+rVV10", "program": "dft", "energy_above_hull_meV_per_atom": 6, "magnetic_order": "none"}, "notes_on_the_results": {"notes": ["The zone's boundary is listed only where a wave doubles the cell. The softest mode there has 51% of its kinetic energy on Te and 45% on Ag, and moves the atoms mostly perpendicular to c. Ag moves furthest."]}, "run_times": {"this_property": ["r²SCAN+rVV10 single point (8 atoms, 128 k-points): 18 s on 4 vCPUs (AMD EPYC).", "r²SCAN+rVV10 single point, 34 runs: from 9 s (8 atoms, 128 k-points) to 25 s (16 atoms, 64 k-points) on 16 vCPUs (AMD EPYC), summing to 9.7 min.", "r²SCAN DFPT permittivity and Born charges with their ground state (8 atoms, 75 k-points, 7×7×7 k-mesh for the density and further k-points of its own for the field's response): 48 s on 16 vCPUs (AMD EPYC).", "phonopy, phonon spectrum and thermal properties from given force constants (8 atoms): 2 s on 4 vCPUs (AMD EPYC).", "phonopy, phonon density of states from given force constants (8 atoms): 2 s on 4 vCPUs (AMD EPYC).", "phonopy, phonon dispersion from given force constants (8 atoms): 2 s on 4 vCPUs (AMD EPYC).", "Together these used 2.8 vCPU-hours."]}}